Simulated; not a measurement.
{"formula": "HfRuGa", "space_group": "P-62m", "property": "orbital make-up of the electronic states", "method": {"name": "r²SCAN, with Löwdin's projections of the states", "program": "our DFT code", "known_error": "In our tests on 61 crystals, our DFT code and VASP agreed within 0.05 eV on a centre and 1 point on a share nine times in ten, but another choice of orbitals often changes a share by 10 to 60% of itself, and typically moves a centre by 0.1 eV, or by 0.3 for an early metal's d and 0.7 for a metal's p."}, "notes": ["Our DFT code projects the states on free atoms' orbitals, made orthogonal by Löwdin's method, and our own script averages over energy, so counts and shares are approximate.", "A shell's centre is the mean energy of the middle 80% of its filled states, over all its element's atoms, and its marks are the means around their 10% and 90% points. Its count includes its share of the bonds, so a formally empty shell has one too.", "Energies are from the Fermi level, and states are counted down to −12 eV, or −17 for Hf 5d, Ga 4s and Ga 4p. A shell may have gaps between its marks, so its centre is a mean and needn't be a level. Weight in a distant band can pull a mark far out, and the centre too.", "Densities of states are of both spins, and are converged to about 5%, except beside narrow peaks and in dips. Those at the Fermi level are averaged over about 0.1 eV, so beside a steep edge they take in its tail.", "The rest of the states lies in shells that aren't named, such as most elements' outer s, or in no orbital, as between the atoms. Most metals' empty p shells aren't projected on, so their neighbours' counts and shares take in part of that weight.", "These states are calculated without spin–orbit coupling, which would split Hf 5d."], "structure": {"cell": {"a": 7.262, "c": 3.248}, "sites": [["Hf", "3f", 0.3902, 0, 0], ["Ru", "1a", 0, 0, 0], ["Ru", "2d", "1/3", "2/3", 0.5], ["Ga", "3g", 0.7249, 0, 0.5]], "relaxed_in": "r²SCAN", "starting_structure": "a calculated one from the Alexandria database"}, "values": {"filled_shells": {"Hf 5d": {"electrons_per_atom": 2.9, "centre_eV": -2.48, "lower_mark_eV": -5.8, "upper_mark_eV": -0.3}, "Ru 4d": {"electrons_per_atom": 7.4, "centre_eV": -2.3, "lower_mark_eV": -4.2, "upper_mark_eV": -1.0}, "Ga 4s": {"electrons_per_atom": 1.1, "centre_eV": -6.96, "lower_mark_eV": -8.7, "upper_mark_eV": -2.7}, "Ga 4p": {"electrons_per_atom": 2.2, "centre_eV": -3.05, "lower_mark_eV": -6.1, "upper_mark_eV": -0.4}}, "states_at_the_fermi_level_per_eV_per_atom": 0.68, "mean_states_per_eV_per_atom_in_ranges_from_the_fermi_level": {"−1.5 to 0 eV": 0.76, "−0.3 to 0 eV": 0.8, "0 to 0.3 eV": 0.52, "0 to 1.5 eV": 0.41}, "shares_at_the_fermi_level_percent": {"Hf 5d": 39, "Ru 4d": 26, "Ga 4p": 25, "Ga 4s": 2, "the rest": 8}, "states_at_the_fermi_level_per_eV_per_atom_of_its_element": {"Hf 5d": 0.79, "Ru 4d": 0.54, "Ga 4s": 0.034, "Ga 4p": 0.5}}, "ground_state": {"method": "r²SCAN", "program": "our DFT code", "energy_above_hull_meV_per_atom": 63, "magnetic_order": "none"}, "notes_on_the_results": {"notes": ["Within 1.5 eV of the Fermi level the density of states, per eV and atom and averaged over about 0.1 eV, is highest (1.25) at −1.35 eV. It stays above half of that from −2.78 to −1.02 eV, which reaches beyond those 1.5 eV. Within 1.5 eV of the Fermi level it is lowest (0.23) at +0.75 eV.", "The remaining notes are on the crystal's structure and ground state.", "The crystal lies 63 meV per atom above another structure of this formula, one built by analogy with a form of HfRuSi, in space group P-62m too but with its atoms arranged differently."]}, "run_times": {"this_property": ["Our DFT code, r²SCAN single point with density of states (9 atoms, 396 k-points, 2,420-point k-mesh for the density of states): 21 s on 16 vCPUs (AMD EPYC)."]}}